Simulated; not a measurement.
{"formula": "Sc5Co4In", "space_group": "P4/mmm", "property": "optical response and colour of a metal", "method": {"name": "r²SCAN", "program": "dft", "known_error": "In our tests on 21 metals, its reflectance near 633 nm missed the measured one by 4 percentage points in the median, but by 19 to 28 in copper, TiN and AuAl₂, and in an earlier test by 38 in VN."}, "notes": ["The spectrum is that of independent particles, without local fields or spin–orbit coupling. The free electrons' damping isn't calculated, but taken as 0.1 eV. The transitions between bands are smeared by 0.1 eV, and their lifetimes, which would smooth peaks and dips, are left out.", "A reflectance is a flat surface's at normal incidence, and the colour is that of its mirror reflection in daylight. They and ε are means over polarisations. The film is free-standing and has that mean ε, and the sunlight is AM1.5G. The sphere is far smaller than the wavelength, and a value for a range is a mean over photon energy. The dip is the lowest clear local minimum from 390 to 750 nm, and its place is only rough.", "These are the figures of the magnetic order that is given, and can change much with that order. The plasma energy and colour can be far off if the moments are false.", "The lowest plasmon is taken as the first energy at which ε₁ rises through zero with an ε₂ under 2, or under 5 if that zero is sharp. The strongest peak of energy loss can lie far higher. Over 8 eV ε₁ often grazes zero, so the plasmon can be many eV wide, and another zero could have counted. Its energy hasn't been tested against measurement.", "The remaining notes are on the crystal's structure and ground state.", "r²SCAN puts the magnetic metals Cr, Fe and Co too low in energy beside many of their compounds, so one that has been made can seem unstable, most of all where that element is among its competing phases.", "r²SCAN can give a metal moments that are too large, or that the real one lacks, and can choose the wrong order."], "caution": "The crystal's structure or ground state is in some doubt; see the notes after the results.", "values": {"unscreened_plasma_energy_of_free_electrons_eV": 3.75, "least_unscreened_plasma_energy_over_polarisations_eV": 2.97, "polarisation_of_plasmon_and_onset": "across c", "lowest_plasmon_eV": 13.35, "interband_onset_eV": null, "reflectance_percent": {"450 nm": 50, "550 nm": 46, "633 nm": 44, "650 nm": 44}, "permittivity_at_633_nm": {"ε1": 7.5, "ε2": 15}, "dip_in_reflectance": {"wavelength_nm": 620, "reflectance_percent": 44}, "interband_ε2": {"0.5 eV": 30, "0.75 eV": 31, "1 eV": 20, "1.25 eV": 16, "1.5 eV": 17, "2 eV": 15, "3 eV": 17, "5 eV": 9.4}, "colour_CIELAB": {"L*": 73, "a*": -1, "b*": -4, "C*": 5}, "sunlight_absorbed_by_an_opaque_piece_percent": 50, "daylight_through_a_10_nm_film_percent": 26, "width_of_hyperbolic_range_eV": 0.0, "absorption_of_a_small_sphere_in_water_um2_per_um3": {"400 to 700 nm": 12, "700 to 1350 nm": 6.9}, "mean_interband_ε2_from_800_to_2500_nm": 22}, "structure": {"cell": {"a": 3.186, "c": 16.73}, "sites": [["Sc", "1a", 0, 0, 0], ["Sc", "2g", 0, 0, 0.186], ["Sc", "2g", 0, 0, 0.3705], ["Co", "2h", 0.5, 0.5, 0.0939], ["Co", "2h", 0.5, 0.5, 0.2844], ["In", "1d", 0.5, 0.5, 0.5]], "relaxed_in": "r²SCAN", "starting_structure": "a calculated one from the Alexandria database"}, "ground_state": {"method": "r²SCAN", "program": "dft", "energy_above_hull_meV_per_atom": 4, "magnetic_order": "ferromagnetic", "kind_of_order_is_decided_in_this_method": false}, "notes_on_the_results": {"notes": ["The free electrons' plasma energy is 3.75 eV (4.1 across c and 3.0 along c). The plasmon is given for light polarised across c, where the crystal conducts best. That polarisation's ε₁ first rises through zero at 1.21 eV, but with an ε₂ of 17 that is too damped to count as a plasmon. The lowest zero that is sharp, or has little loss, is the plasmon at 13.35 eV.", "Up to 8 eV, the mean ε₂ of the transitions between bands has a local peak of 19 at 2.6 eV. For light polarised across c, the ε₂ of the transitions between bands is already over 1 at 0.3 eV, the lowest energy that is looked at, so no onset is given. A clear window, in which it stays under 1 just above the plasmon, is looked for only where the plasmon lies under 5 eV.", "At 633 nm, depending on the polarisation, it reflects 43% across c and 45% along c, a contrast of 2 points.", "The absorption of a small sphere of it in water has no strong, clear peak between 0.5 and 5 eV, but rises to 54 μm² per μm³ by 5 eV. The sphere's plasmon needs ε₁ near −3.5 and a small ε₂.", "From 3.75 eV to 4.16 eV, ε₁ is negative for one polarisation and positive for another, and that is the widest of several such stretches. But to count as hyperbolic it has to be larger in size than ε₂ in both, and no such range is 0.05 eV wide. Within that stretch it comes nearest at 3.84 eV, where ε is −2.4 + 13i across c and 0.95 + 12i along c.", "The remaining notes are on the crystal's structure and ground state.", "The magnetic order is undecided, since the lowest states are too close to rank with confidence."]}, "run_times": {"this_property": ["r²SCAN single point with independent-particle optics (10 atoms, 484 k-points, 242-point k-mesh for the optics, 168 bands, k·p interpolation between the k-points, spin-polarised): 3.3 min on 4 vCPUs (AMD EPYC)."]}}